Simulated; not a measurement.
{"formula": "LaZn3N3", "space_group": "P6_3/mmc", "property": "refractive index and optical absorption", "method": {"name": "r²SCAN by independent particles, moved to HSE06's gap, without excitons, local fields, phonons or spin–orbit coupling", "program": "dft", "known_error": "In our tests on 54 crystals with direct gaps over 1.2 eV, it missed the refractive index measured below the gap by 3% on average, while Abbe numbers were about a quarter too high, and absorption near the edge was often only half the measured."}, "notes": ["r²SCAN misplaces the f levels of La, so the transitions from or to them are unreliable.", "The onsets share the error of HSE06's gap. In our tests on 150 semiconductors to which it gave 1 to 4 eV, HSE06 missed the measured gap by 0.3 eV on average, and was up to about 1 eV too narrow in ionic ones."], "caution": "Some of these results are doubtful; see the notes after them.", "values": {"refractive_index_at_long_wavelengths": 2.64, "electronic_permittivity": 6.98, "refractive_index_at_589_nm": 2.88, "refractive_index_at_589_nm_by_polarisation": {"across c": 2.93, "along c": 2.79}, "birefringence_at_long_wavelengths": 0.055, "birefringence_at_589_nm": 0.137, "abbe_number": null, "onset_of_direct_absorption_at_1_per_μm_eV": 1.92, "onset_above_band_gap_eV": 0.03, "onset_of_direct_absorption_at_10_per_μm_eV": 3.2, "direct_absorption_at_589_nm_per_μm": 2.6, "efficiency_of_an_ideal_solar_cell_0.5_μm_thick_by_direct_absorption_percent": 23.2}, "structure": {"cell": {"a": 3.494, "c": 17.623}, "sites": [["La", "2a", 0, 0, 0], ["Zn", "2c", "1/3", "2/3", 0.25], ["Zn", "4f", "1/3", "2/3", 0.6367], ["N", "2d", "1/3", "2/3", 0.75], ["N", "4f", "1/3", "2/3", 0.0876]], "relaxed_in": "r²SCAN", "starting_structure": "a guess, made by putting other elements into a structure that a learned potential had relaxed, and scaling its cell"}, "ground_state": {"method": "r²SCAN", "program": "dft", "energy_above_hull_meV_per_atom": 14, "magnetic_order": "none"}, "notes_on_the_results": {"notes": ["Every transition is moved up by 0.81 eV, which makes the least direct gap 1.89 eV, as in HSE06. That is also its band gap.", "The transition across r²SCAN's least direct gap, at Γ, is allowed: its Kane energy 2|p|²/m is 3.01 eV, as a mean over polarisations (4.5 across c and 0.00 along c). That is summed over the 2 transitions within about 0.03 eV of the lowest.", "Some polarisation reaches 1 per μm at 1.90 eV, and at 2.86 eV all of them do, a spread of 0.96 eV. By axis, it is first reached at 1.90 eV across c and 2.86 eV along c.", "Up to 9 eV, the mean ε₂, smoothed, has peaks of 7.4 at 4.4 eV and 8.2 at 6.7 eV.", "Light of 589 nm lies above the direct gap, so the index there is the real part of a complex one, which we haven't tested and which can change fast with the wavelength. The mean index rises by 0.0279 from 656 to 486 nm, for an Abbe number of 67.5, which doesn't count, since the crystal absorbs at or near those wavelengths.", "Sunlight (AM1.5G) offers 17.3 mA/cm² above the band gap of 1.89 eV, of which a film 500 nm thick on a mirror, with no reflection at its front, absorbs 15.9. With only the radiative loss of a perfect absorber with that gap, a film's efficiency would be 23.2%.", "The remaining notes are on the crystal's structure and ground state.", "At its size, the gap in r²SCAN is typically 20 to 40% too narrow, by our tests, and can be under half the real one."]}, "run_times": {"this_property": ["HSE06 single point (14 atoms, 128 k-points): 18 s on 16 vCPUs (AMD EPYC).", "r²SCAN single point with independent-particle optics, 2 runs (14 atoms, 128 k-points): 20 s (1 k-point for the optics, 43 empty bands) and 6.0 min (66 empty bands) on 4 vCPUs (AMD EPYC).", "Together these used 30 vCPU-minutes."]}}